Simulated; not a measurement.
{"formula": "Cs2CoFeSe4", "space_group": "Fddd", "property": "electric field gradients and quadrupole couplings", "method": {"name": "r²SCAN+rVV10", "program": "dft", "known_error": "In our tests on 74 crystals, none a known magnet or with a U, 83 quadrupole couplings lay typically 10% from the measured ones, but small ones can be far off, and in four salts with nearly degenerate d orbitals Fe's Mössbauer splittings were mostly 1.6 to 3 times too large."}, "notes": ["The gradients are for atoms at rest. Vzz is the tensor's principal value of largest size. A coupling is the size of eQVzz/h, for the isotope's tabulated quadrupole moment Q (Stone, IAEA, INDC(NDS)-0833, 2021).", "The gradients are those of the magnetic state, whose order, uneven filling of the orbitals or slight distortion can give a site a gradient or an asymmetry that the structure's symmetry forbids. Where it makes a site's atoms differ, the largest is given. An NQR line leaves out the hyperfine field of that order, which would split it.", "The remaining notes are on the crystal's structure and ground state.", "r²SCAN's large moments can open a gap in a chalcogenide or pnictide of Fe, Co or Ni that is really a metal, as FeSe is, though a real gap may also be over twice as wide.", "r²SCAN+rVV10 can choose the wrong magnetic order, or give one to a crystal that really has none."], "values": {"sites": {"Cs": {"Vzz_1e21_V_per_m2": 3.85, "asymmetry": 0.77, "isotope": "133Cs", "quadrupole_coupling_size_MHz": 0.319, "highest_NQR_line_MHz": 0.064}, "Co": {"Vzz_1e21_V_per_m2": 12.3, "asymmetry": 0.77, "Vzz_axis": "along c", "isotope": "59Co", "quadrupole_coupling_size_MHz": 125, "highest_NQR_line_MHz": 25.0}, "Fe": {"Vzz_1e21_V_per_m2": -1.48, "asymmetry": 0.14}, "Se": {"Vzz_1e21_V_per_m2": -9.79, "asymmetry": 0.53}}}, "structure": {"origin_choice": 2, "cell": {"a": 5.777, "b": 13.9, "c": 25.027}, "sites": [["Cs", "16g", 0.125, 0.125, 0.4469], ["Co", "8a", 0.125, 0.125, 0.125], ["Fe", "8b", 0.125, 0.125, 0.625], ["Se", "32h", 0.1222, 0.2822, 0.3223]], "relaxed_in": "r²SCAN+rVV10", "starting_structure": "a calculated one from the Alexandria database"}, "ground_state": {"method": "r²SCAN+rVV10", "program": "dft", "energy_above_hull_meV_per_atom": 15, "magnetic_order": "antiferromagnetic"}, "notes_on_the_results": {"notes": ["By Löwdin's projections, Co's d orbitals hold 7.50 electrons, and dxy + dx²−y² − (dxz + dyz)/2 − dz² is +0.41, with z along the axis of Vzz. These counts move charge from anions to cations, so they compare only between sites with like neighbours, and to about 0.03 electron. A positive imbalance makes Vzz more positive, but uneven p orbitals, which aren't counted, often outweigh it."]}, "run_times": {"this_property": ["r²SCAN+rVV10 single point with electric field gradients, with its SCF unconverged, 2 runs (16 atoms, 240 k-points, spin-polarised): 5.0 to 10 min each on 16 vCPUs (AMD EPYC).", "r²SCAN+rVV10 single point with electric field gradients (16 atoms, 240 k-points, spin-polarised): 14 min on 32 vCPUs (Intel Xeon).", "r²SCAN+rVV10 single point, with its SCF unconverged (16 atoms, 240 k-points, spin-polarised): 17 min on 16 vCPUs (Intel Xeon).", "r²SCAN+rVV10 single point (16 atoms, 240 k-points, spin-polarised): 15 min on 32 vCPUs (Intel Xeon).", "Together these used 24 vCPU-hours."]}}